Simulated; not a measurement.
{"material": "amorphous In₇₅Hf₂₅ oxide", "family": "amorphous oxide semiconductors", "design": {"base": "In", "second": "Hf", "second_percent": 25, "third": null, "third_percent": 0, "fourth": null, "fourth_percent": 0}, "nominal_atomic_percent": {"Hf": 9.52, "In": 28.57, "O": 61.9}, "method": "One cell of this glass, which learned potentials quenched from the melt and DFT then relaxed. One cell's values scatter about the glass's. Springs kept the hot anions from pairing. So fast a quench leaves more disorder than a real glass has, and the composition may really crystallise or unmix. VASP then calculated the cells in r²SCAN+rVV10 at one k-point, without spin. A cell counts as relaxed if no force is over 0.15 eV/Å. A learned potential proposes how the ions follow a strain or a field, and directions in which it slides are pinned. That can leave one cell's modulus a fifth too high. The moduli are Voigt's averages, an upper bound. Neighbours are counted within 1.32 times the cation's usual distance to its three nearest anions, and their means are over the cations. The mean bond length averages each kind of bond's median. The formation energy is from the elements' crystals and molecules, whose runs had their own cutoff and k-meshes, with no correction. The electrons' responses are plain r²SCAN's. The spectrum is of independent electrons on a finer mesh, with the empty bands raised by HSE06's shift. Tauc's line is fitted where α is 30,000 to 200,000 per cm, and no gap is given where it ends well below the cells' lowest transitions. The index is at 633 nm, from ε∞ in a finite field, with that spectrum's dispersion.", "check_against_measurements": {"summary": "Against measurements on dense films and bulk glasses of oxides and oxynitrides, this method's mean error, and its root-mean-square error in a change, were: density 1% low and 5% (45 cases); Young's modulus 18% low and 21% (29 cases); index 1% high and 3% (34 cases); dielectric constant κ 3% low and 37% (76 cases); Tauc gap 13% low and 23% (31 cases, and 1 with no value). Over amorphous materials of all sorts, they were 1% high and 2% for 50 bond lengths, and 1% high and 13% for 53 coordination numbers. No formation energy or thermal conductivity was compared.", "properties": {"density": {"bar": "met", "least_change_taken_as_resolved": "12%"}, "Young's modulus": {"bar": "missed, with an error in a change of 21% (23% among films), against a bar of 11% and 64% for predicting no change", "least_change_taken_as_resolved": "26%"}, "refractive index": {"bar": "missed, with an error in a change of 4.1% among films, against a bar of 3.5% and 19% for predicting no change", "least_change_taken_as_resolved": "7%"}, "dielectric constant κ": {"bar": "missed, with an error in a change of 37% (45% among films), against a bar of 15% and 90% for predicting no change", "least_change_taken_as_resolved": "57%"}, "mean bond length": {"bar": "missed, with an error in a change of 2.7% among films, against a bar of 2% and 22% for predicting no change", "least_change_taken_as_resolved": "4%"}, "mean coordination number": {"bar": "missed, with an error in a change of 13% (15% among films), against a bar of 10% and 69% for predicting no change", "least_change_taken_as_resolved": "17%"}}}, "atoms_in_the_cell": {"Hf": 10, "In": 28, "O": 62}, "density_g_per_cm3": 7.519, "youngs_modulus_gpa": 100.351, "mean_coordination": 5.763, "mean_bond_length_angstrom": 2.134, "formation_energy_ev_per_atom": -2.337, "bulk_modulus_gpa": 104.294, "shear_modulus_gpa": 37.454, "failures": [], "structure_from_the_learned_potential": {"cubic_cell_side_angstrom": 11.012, "positions_angstrom": {"Hf": [[2.03, 4.19, 2.726], [8.132, 8.089, 9.097], [2.604, 9.766, 10.527], [7.803, 8.035, 5.113], [5.16, 7.604, 10.406], [8.977, 2.172, 9.828], [10.063, 10.414, 0.53], [6.432, 0.164, 10.221], [10.475, 5.35, 5.524], [4.811, 6.595, 6.919]], "In": [[7.475, 5.194, 7.963], [1.133, 2.078, 0.437], [9.961, 7.78, 2.865], [1.76, 10.079, 2.792], [10.789, 9.766, 5.654], [8.003, 10.61, 7.224], [10.772, 1.828, 6.72], [2.062, 7.185, 4.922], [7.102, 0.316, 4.469], [4.444, 4.024, 4.98], [4.605, 10.134, 7.612], [5.829, 2.495, 7.648], [2.879, 4.947, 9.759], [4.619, 9.332, 4.588], [2.684, 1.344, 5.522], [4.076, 1.193, 2.094], [2.738, 1.834, 8.588], [0.879, 7.29, 0.251], [10.772, 4.57, 8.983], [7.198, 2.259, 1.899], [10.618, 1.853, 3.441], [8.574, 5.606, 0.268], [5.507, 3.718, 10.663], [8.032, 3.304, 5.128], [6.283, 5.634, 2.824], [3.547, 6.834, 2.004], [1.517, 7.371, 8.088], [7.078, 8.672, 1.768]], "O": [[7.434, 1.665, 6.218], [3.228, 10.476, 1.369], [0.471, 8.838, 3.826], [5.517, 7.225, 1.656], [6.496, 9.353, 3.704], [1.063, 8.273, 6.343], [7.045, 4.322, 1.201], [8.993, 6.087, 9.133], [9.736, 2.975, 8.114], [4.14, 3.366, 9.058], [4.596, 5.575, 10.816], [0.382, 5.617, 7.185], [4.172, 9.188, 9.404], [6.436, 3.976, 4.019], [2.925, 2.791, 1.401], [0.967, 5.544, 4.121], [7.862, 7.077, 3.078], [10.226, 3.289, 5.09], [0.351, 3.283, 2.146], [1.04, 6.03, 9.685], [10.526, 1.085, 10.425], [6.808, 9.613, 8.83], [7.309, 7.318, 10.9], [7.073, 3.504, 9.216], [5.728, 4.652, 6.908], [10.106, 6.68, 1.158], [3.146, 8.229, 3.502], [3.44, 5.775, 5.707], [2.269, 0.699, 10.232], [1.895, 5.757, 1.39], [9.562, 3.879, 10.736], [7.776, 0.931, 8.847], [4.531, 2.272, 6.076], [0.547, 0.689, 4.937], [5.925, 9.575, 0.317], [4.121, 5.08, 3.04], [3.216, 7.874, 0.251], [8.994, 9.508, 1.987], [9.669, 7.112, 4.879], [8.389, 8.274, 7.09], [9.332, 9.284, 10.101], [6.14, 7.054, 5.406], [1.189, 8.762, 9.539], [8.509, 1.831, 3.491], [3.344, 10.988, 4.012], [1.424, 3.383, 9.773], [3.438, 6.573, 8.475], [5.85, 1.244, 3.117], [5.116, 0.852, 8.825], [5.576, 1.787, 0.466], [10.076, 10.956, 7.23], [4.002, 8.442, 6.387], [1.625, 2.576, 6.978], [8.1, 0.936, 0.43], [6.186, 6.923, 8.591], [0.329, 0.549, 1.955], [0.747, 9.259, 0.967], [2.844, 0.138, 7.256], [2.72, 2.97, 4.152], [8.691, 9.965, 5.053], [8.548, 5.021, 6.204], [6.087, 10.284, 6.113]]}}, "structure_relaxed_by_dft": {"cubic_cell_side_angstrom": 10.979, "positions_angstrom": {"Hf": [[2.048, 4.205, 2.647], [8.212, 8.033, 9.1], [2.637, 9.822, 10.528], [7.79, 7.98, 5.119], [5.16, 7.593, 10.351], [8.885, 2.178, 9.77], [10.039, 10.397, 0.522], [6.271, 0.143, 10.201], [10.461, 5.32, 5.461], [4.806, 6.532, 6.96]], "In": [[7.49, 5.187, 7.924], [1.1, 2.091, 0.384], [9.947, 7.752, 2.853], [1.783, 10.041, 2.809], [10.737, 9.71, 5.652], [7.937, 10.59, 7.243], [10.73, 1.816, 6.696], [2.076, 7.127, 4.933], [7.056, 0.286, 4.458], [4.424, 3.981, 4.995], [4.44, 10.14, 7.53], [5.847, 2.466, 7.668], [2.817, 4.96, 9.973], [4.63, 9.173, 4.59], [2.645, 1.305, 5.48], [3.969, 1.369, 2.242], [2.735, 1.925, 8.516], [0.822, 7.343, 0.167], [10.746, 4.572, 8.904], [7.175, 2.186, 1.857], [10.576, 1.829, 3.408], [8.558, 5.549, 0.29], [5.467, 3.721, 10.662], [7.997, 3.288, 5.083], [6.258, 5.609, 2.829], [3.542, 6.807, 1.947], [1.661, 7.387, 8.052], [7.073, 8.636, 1.776]], "O": [[7.382, 1.649, 6.156], [3.194, 10.619, 1.395], [0.471, 8.82, 3.816], [5.521, 7.211, 1.716], [6.498, 9.302, 3.714], [1.04, 8.222, 6.329], [7.038, 4.283, 1.239], [9.015, 6.032, 9.113], [9.652, 2.972, 8.056], [4.105, 3.452, 9.07], [4.626, 5.599, 10.881], [0.407, 5.584, 7.105], [4.254, 9.278, 9.4], [6.372, 3.965, 4.03], [2.952, 2.932, 1.208], [1.011, 5.496, 4.044], [7.868, 7.019, 3.103], [10.186, 3.265, 5.041], [0.366, 3.268, 2.133], [1.03, 6.067, 9.592], [10.445, 1.078, 10.338], [6.959, 9.599, 8.939], [7.317, 7.28, 10.876], [7.06, 3.568, 9.24], [5.738, 4.622, 6.882], [10.122, 6.606, 1.174], [3.123, 8.153, 3.476], [3.385, 5.68, 5.801], [2.223, 0.749, 10.14], [1.963, 5.652, 1.171], [9.54, 3.825, 10.718], [7.547, 1.059, 8.765], [4.449, 2.264, 6.148], [0.526, 0.662, 4.908], [5.867, 9.517, 0.363], [4.042, 5.092, 3.087], [3.242, 7.918, 0.255], [8.983, 9.475, 1.976], [9.685, 7.106, 4.875], [8.361, 8.191, 7.082], [9.528, 9.085, 10.11], [6.041, 7.09, 5.387], [1.291, 8.799, 9.47], [8.472, 1.793, 3.454], [3.356, 10.849, 4.088], [1.376, 3.398, 9.697], [3.546, 6.603, 8.609], [5.818, 1.243, 3.121], [4.971, 0.86, 8.786], [5.554, 1.785, 0.464], [10.003, 10.924, 7.223], [3.892, 8.355, 6.406], [1.606, 2.624, 6.864], [8.046, 0.835, 0.366], [6.216, 6.912, 8.557], [0.32, 0.553, 1.913], [0.802, 9.261, 0.961], [2.678, 0.148, 7.239], [2.891, 2.749, 3.883], [8.653, 9.896, 5.049], [8.517, 5.033, 6.128], [6.046, 10.204, 6.152]]}}, "run_times": ["melt and quench on the learned potential PET-MAD-S 1.6 (with VASP's single points, to correct its pressure), 6 runs (97 to 100 atoms): 2,519 to 5,606 s each on 16 vCPUs (AMD EPYC, Intel Xeon).", "r²SCAN+rVV10 relaxation in VASP, 6 runs (97 to 100 atoms): 448 to 6,295 s each on 16 vCPUs (AMD EPYC, Intel Xeon).", "r²SCAN response to a field in VASP, 4 runs (97 to 100 atoms): 1,029 to 4,708 s each on 16 vCPUs (AMD EPYC, Intel Xeon).", "r²SCAN+rVV10 force constants in VASP, 4 runs (97 to 100 atoms): 947 to 1,392 s each on 16 vCPUs (AMD EPYC).", "r²SCAN+rVV10 elastic constants in VASP, 6 runs (97 to 100 atoms): 1,264 to 2,125 s each on 16 vCPUs (AMD EPYC, Intel Xeon).", "HSE06 levels in VASP, 4 runs (97 to 100 atoms): 318 to 439 s each on 16 vCPUs (AMD EPYC, Intel Xeon).", "r²SCAN optical spectrum in VASP, 4 runs (97 to 100 atoms): 1,349 to 1,539 s each on 16 vCPUs (AMD EPYC)."]}